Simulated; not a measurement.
{"formula": "La2Ir4Ge3As", "space_group": "P-4m2", "property": "plasma frequency and Fermi velocity", "method": {"name": "r²SCAN", "program": "The DFT code and BoltzTraP2 26.3.1", "known_error": "In our tests on 28 metals, its plasma frequencies missed the measured ones by 13% in the median and were mostly too high, most of all in the magnets Fe and FeSn, at 1.7 and 2.6 times the measured."}, "notes": ["BoltzTraP2 interpolated the bands from 276 irreducible k-points. The sums over the Fermi surface are at 300 K, without spin–orbit coupling. The plasma frequency is Drude's, unscreened. All electrons are taken to have one mean free path λ, which isn't calculated. Correlations that make electrons heavier are left out."], "values": {"plasma_frequency_eV": 3.36, "rms_fermi_velocity_1e5_m_per_s": 4.7, "resistivity_times_mean_free_path_1e-16_ohm_m2": 21.3, "lowest_plasma_frequency_eV": 1.5, "highest_plasma_frequency_eV": 3.97, "resistivity_times_mean_free_path_along_best_axis_1e-16_ohm_m2": 15.2, "resistivity_times_mean_free_path_along_worst_axis_1e-16_ohm_m2": 106}, "structure": {"cell": {"a": 4.322, "c": 10.023}, "sites": [["La", "2g", 0, 0.5, 0.2575], ["Ir", "1a", 0, 0, 0], ["Ir", "1b", 0.5, 0.5, 0], ["Ir", "2g", 0, 0.5, 0.6216], ["Ge", "1c", 0.5, 0.5, 0.5], ["Ge", "2g", 0, 0.5, 0.87], ["As", "1d", 0, 0, 0.5]], "relaxed_in": "r²SCAN", "starting_structure": "a calculated one from the Alexandria database"}, "ground_state": {"method": "r²SCAN", "program": "dft", "energy_above_hull_meV_per_atom": 0, "magnetic_order": "none"}, "notes_on_the_results": {"notes": ["The plasma frequency is 3.97 eV in the ab plane and 1.50 along c, with a root mean square of 3.36. On their own k-mesh, these sums have 0.36 states per eV and atom at the Fermi level.", "The resistivity times λ is 15.2 × 10⁻¹⁶ Ω m² in the ab plane and 106 along c, with a harmonic mean of 21.3."]}, "run_times": {"this_property": ["r²SCAN single point with band energies (10 atoms, 256 k-points, bands at 50 k-points): 28 s on 4 vCPUs (AMD EPYC).", "r²SCAN single point with band energies, 4 runs (10 atoms, 256 k-points): from 14 s (bands at 126 k-points) to 34 s (bands at 320 k-points) on 16 vCPUs (AMD EPYC), summing to 93 s.", "BoltzTraP2, band interpolation and Boltzmann transport, 3 runs (10 atoms, 6 bands): from 3 s (50 irreducible k-points) to 5 s (276 irreducible k-points) on 4 vCPUs (Intel Xeon), summing to 11 s.", "Together these used 27 vCPU-minutes."]}}